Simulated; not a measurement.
{"formula": "NaDyIn2Cl6", "space_group": "R3", "property": "band gap", "method": {"name": "HSE06, without phonons or spin–orbit coupling", "program": "our DFT code"}, "notes": ["Real 4f levels can lie within the gap, and absorb light below it.", "The gap with spin–orbit coupling isn't calculated, since our PAW files with 4f electrons in the core are only scalar-relativistic.", "Spin–orbit coupling, which is left out, may narrow this gap.", "Coordinates of k are in the reciprocal axes of the conventional cell.", "The remaining notes are on the crystal's structure and ground state.", "Dy is calculated as trivalent, with its 4f electrons held in the core, so their moment and levels are left out. Its PAW file is pslibrary's, regenerated with an added f projector that was set by agreement with VASP."], "structure": {"cell": {"a": 7.451, "c": 17.709}, "sites": [["Na", "3a", 0, 0, 0], ["Dy", "3a", 0, 0, 0.4967], ["In", "3a", 0, 0, 0.2673], ["In", "3a", 0, 0, 0.7701], ["Cl", "9b", -0.0016, 0.4273, 0.2403], ["Cl", "9b", 0.0996, 0.7423, 0.0721]], "relaxed_in": "r²SCAN+rVV10", "starting_structure": "a calculated one from the Alexandria database"}, "values": {"band_gap_eV": 4.45, "gap_type": "direct", "valence_top_at": "zone-boundary point k = (0, 0, 1.5)", "conduction_bottom_at": "zone-boundary point k = (0, 0, 1.5)", "least_direct_gap_eV": 4.45, "band_gap_with_spin_orbit_eV": null}, "ground_state": {"method": "r²SCAN+rVV10", "program": "our DFT code", "energy_above_hull_meV_per_atom": 25, "band_gap_eV": 3.84, "magnetic_order_without_4f_moments": "none"}, "notes_on_the_results": {"notes": ["The valence bands are as high at a point near k = (0.36, −0.35, 1.41), to within 0.01 eV."], "on_the_method": {"known_error": "In our tests on ten ionic halides to which it gave 4 to 6 eV, HSE06 was 1.1 to 2.6 eV narrower than the measured band gap."}}, "run_times": {"this_property": ["Our DFT code, HSE06 single point with band energies (10 atoms, 3×3×3 k-mesh, bands at 4 k-points): 67 s on 16 vCPUs (Intel Xeon)."]}}